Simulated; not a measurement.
{"formula": "YTaC2", "space_group": "R-3m", "property": "relaxed structure and formation energy", "method": {"name": "r²SCAN", "program": "dft", "known_error": "On alloys and other crystals with few anions or none in our tests, it missed measured formation enthalpies by 0.05 eV per atom and volumes by 1.5% on average. Its competing phases and elements may have used any of our builds. Put on one zero, their energies agreed within 0.13 meV per atom in nine of ten, but about one magnetic run in fifty ended in another state."}, "notes": ["A learned potential took the relaxation's first steps, and DFT finished it. No distortion of lower symmetry was looked for, except any that an order of spins or orbitals brings, so the crystal may be unstable against one.", "The values with spin–orbit coupling rest on a further run, with no atom moved. All the others leave it out.", "The hull is built from a list of measured and predicted phases of these elements, in the same method. Most of those were relaxed by a learned potential and then loosely by DFT, which in a few left the potential's cell as it was.", "In our tests the cohesive energies of 22 transition metals missed by 0.4 eV per atom on average, and a compound carries its elements' errors in proportion.", "The states at the Fermi level are averaged over about 0.1 eV.", "The formation energy is relative to hcp Y (ferromagnetic in r²SCAN, unlike the real metal; the moments lower that metal by about 40 meV per Y atom), bcc Ta and graphite.", "Our list of phases has no other structure of this formula, so none was compared."], "values": {"formation_energy_eV_per_atom": -0.632, "energy_above_hull_meV_per_atom": 0, "cohesive_energy_eV_per_atom": 7.46, "band_gap_eV": 0.0, "states_at_fermi_level_per_eV_per_atom": 0.14, "unenhanced_sommerfeld_coefficient_mJ_per_K2_per_mol_of_atoms": 0.33, "density_g_per_cm3": 9.27, "volume_Å3_per_atom": 13.15, "magnetic_order": "none", "formation_energy_with_spin_orbit_eV_per_atom": -0.629, "band_gap_with_spin_orbit_eV": 0.0, "states_at_fermi_level_with_spin_orbit_per_eV_per_atom": 0.15, "dimensions_of_bonding": 3, "is_polar": false, "nearest_neighbours_Å": {"Ta–C": 2.26, "Y–C": 2.48}, "neighbours": {"Y": "6 C at 2.48 Å, 6 Y at 3.30 Å and 6 Ta at 3.38 Å [YC₆ octahedron, angles 83 to 97°]", "Ta": "6 C at 2.26 Å, 6 Ta at 3.30 Å and 6 Y at 3.38 Å [TaC₆ octahedron, angles 86 to 94°]", "C": "3 Ta at 2.26 Å and 3 Y at 2.48 Å"}, "lowest_mixture_of_other_formulas": [{"formula": "Y2Ta3C5", "space_group": "R-3m", "share_of_atoms": 0.769, "formation_energy_eV_per_atom": -0.651, "structure_is_from": "our own calculations"}, {"formula": "Y3C4", "space_group": "P4/mnc", "share_of_atoms": 0.135, "formation_energy_eV_per_atom": -0.475, "structure_is_from": "the Materials Project"}, {"formula": "Y2TaC2", "space_group": "C2/c", "share_of_atoms": 0.096, "formation_energy_eV_per_atom": -0.568, "structure_is_by_analogy": true}], "energy_above_that_mixture_meV_per_atom": -13}, "structure": {"cell": {"a": 3.297, "c": 16.766}, "sites": [["Y", "3a", 0, 0, 0], ["Ta", "3b", 0, 0, 0.5], ["C", "6c", 0, 0, 0.2388]], "relaxed_in": "r²SCAN", "before_relaxation": {"source": "a calculated one from the Alexandria database", "space_group": "R-3m", "cell": {"a": 3.309, "c": 16.787}, "sites": [["Y", "3a", 0, 0, 0], ["Ta", "3b", 0, 0, 0.5], ["C", "6c", 0, 0, 0.2389]]}}, "notes_on_the_results": {"notes": ["Through its 6 C, Y shares edges with 6 Y and 6 Ta, and corners with 6 Ta. Through its 6 C, Ta shares edges with 6 Y and 6 Ta, and corners with 6 Y.", "The relaxed crystal is itself among the listed phases, one from Alexandria.", "No lower state came from starting with parallel spins.", "Its electrons could fill whole bands, but these overlap the next by at least 1.21 eV."]}, "run_times": {"relaxation_and_ground_state": ["The learned potential PET-MAD, first guess at the structure, which DFT may not use (4 atoms): 10 s on 4 vCPUs (AMD EPYC).", "r²SCAN single point, 4 runs (4 atoms): from 5 s (784 k-points, light settings) to 6 s (784 k-points, spin-polarised, light settings) on 4 vCPUs (AMD EPYC), summing to 22 s.", "r²SCAN relaxation (4 atoms, 864 k-points, 6 steps): 9 s on 4 vCPUs (AMD EPYC).", "r²SCAN relaxation (4 atoms, 4,000 k-points, 4 steps): 7 s on 16 vCPUs (AMD EPYC).", "r²SCAN single point with band energies (4 atoms, 864 k-points, bands at 396 k-points): 10 s on 4 vCPUs (AMD EPYC).", "r²SCAN single point with density of states (4 atoms, 2,916 k-points): 14 s on 4 vCPUs (AMD EPYC).", "r²SCAN+SOC single point with density of states (4 atoms, 2,916 k-points): 11 s on 16 vCPUs (AMD EPYC).", "Together these used 9.1 vCPU-minutes."]}}